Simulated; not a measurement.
{"formula": "FeInAlF6", "space_group": "C2", "property": "magnetic ordering temperature, exchange couplings and magnons", "method": {"name": "r²SCAN+U (U = 2.5 eV on Fe) fit to collinear orders' energies, with a classical Monte Carlo", "program": "The DFT code and UppASD 6.0.2", "known_error": "On oxides and fluorides with a U it was mostly too low, and came within a quarter of the measured ordering temperature for 7 of 9 in our first test but only 1 of 11 in a second, where it gave 0.1 to 2 times the measured one, and it was far too high for a ferromagnetic iodide."}, "notes": ["These values belong to the calculated collinear order, which may well not be the real one, and another order would have others.", "The couplings are from the energies of collinear orders, with the relaxed crystal held. 20 runs were made, in cells of up to 36 atoms. The k-meshes have 18 to 45 points.", "The model leaves out anisotropy, which can hold a collinear order against a small gain.", "The Curie–Weiss temperature is much rougher than an ordering temperature, and can have the wrong sign where couplings compete.", "A coupling's neighbours are the number of such pairs that an atom of its first site has, on average.", "With the same couplings, quantum spins S would have mean-field and Curie–Weiss temperatures (S + 1)/S times as large as these classical ones.", "With a U the couplings and magnons may still be too strong. Classical spins order too low, which can hide that in the temperature.", "The remaining notes are on the crystal's structure and ground state.", "The crystal's structure is within 0.1 Å of space group P312.", "In our tests on five chlorides and bromides, the gap in r²SCAN with a U was up to 1.5 eV too narrow. We have tested no fluoride, whose gap may be several eV too narrow.", "r²SCAN+U can choose the wrong magnetic order, or give one to a crystal that really has none.", "With a U, an order of the d orbitals can distort a crystal far more than it really does."], "caution": "Some of these results are doubtful; see the notes after them.", "values": {"curie_temperature_K": null, "mean_field_temperature_K": null, "curie_weiss_temperature_K": -0.16, "model_keeps_the_order": false, "magnon_bandwidth_meV": null, "mean_spins_with_what_they_induce_μB": {"Fe": 4.0}, "chief_couplings": [{"pair": "Fe–Fe", "distance_Å": 5.27, "neighbours": 6, "J_meV": 0.0}, {"pair": "Fe–Fe", "distance_Å": 5.9, "neighbours": 2, "J_meV": -0.01}, {"pair": "Fe–Fe", "distance_Å": 7.91, "neighbours": 12, "J_meV": 0.0}]}, "structure": {"cell": {"a": 5.262, "b": 9.136, "c": 5.896, "beta": 90.12}, "sites": [["Fe", "2a", 0, 0, 0], ["In", "2b", 0, 0.6645, 0.5], ["Al", "2a", 0, 0.3332, 0], ["F", "4c", 0.1213, 0.1843, 0.8263], ["F", "4c", 0.1562, 0.4676, 0.8233], ["F", "4c", 0.212, 0.8442, 0.8296]], "relaxed_in": "r²SCAN+U (U = 2.5 eV on Fe)", "starting_structure": "a calculated one from the Alexandria database"}, "ground_state": {"method": "r²SCAN+U", "program": "dft", "energy_above_hull_meV_per_atom": 55, "magnetic_order": "ferromagnetic", "kind_of_order_is_decided_in_this_method": false}, "notes_on_the_results": {"notes": ["They are fitted to E = −Σ J e·e over pairs of unit vectors, so a positive J favours parallel spins. There are 7 couplings, out to 7.9 Å, which take in those of longer bonds. The fit misses the energies by 0.00 meV per spin, where those energies span 0.04 meV per spin.", "All of one atom's couplings add up to: Fe −0.04 meV.", "Cooled in UppASD, the model ends in another collinear order, 0.04 meV per spin below this order. In that state the Fe–Fe pairs at 5.27 Å that are parallel in this order have a mean cosine of −0.33, and the Fe–Fe pairs at 5.90 Å that are parallel in this order have a mean cosine of −1.00.", "In a classical Monte Carlo (UppASD) the cooled state orders at 0.11 K, against 0.18 K in mean field. Since that state isn't the collinear order that was calculated, neither of its temperatures is given as a value.", "The remaining notes are on the crystal's structure and ground state.", "The crystal's relaxation began in space group P312 with 9 atoms in the primitive cell, and didn't keep that symmetry.", "The magnetic order is undecided, since the lowest states are too close to rank with confidence.", "The gap depends on the order: in r²SCAN+U and on the same k-points, another state, with opposed spins and no net moment, has a gap that is 0.06 eV wider."]}, "run_times": {"this_property": ["r²SCAN+U single point, 6 runs (18 atoms, spin-polarised): from 20 s (30 k-points) to 29 s (36 k-points) on 4 vCPUs (AMD EPYC), summing to 2.5 min.", "r²SCAN+U single point, 14 runs (spin-polarised): from 11 s (18 atoms, 36 k-points) to 37 s (36 atoms, 3×3×3 k-mesh) on 16 vCPUs (AMD EPYC), summing to 5.0 min.", "UppASD, classical Heisenberg Monte Carlo temperature scan with the model's ground state (1 spin and 10 couplings per cell, supercells of some thousands of spins): 24 s on 16 vCPUs (Intel Xeon).", "Together these used 97 vCPU-minutes."]}}